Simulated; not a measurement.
{"formula": "CaTa4O11", "space_group": "P6_322", "property": "the gap and the moments in HISS, a hybrid with two range separations", "method": {"name": "a middle-range hybrid, starting from the crystal as relaxed in r²SCAN", "program": "dft", "run_in": "HISS", "in_general": "HISS has exact exchange only at middle range (Lucero et al., 2012). Spin–orbit coupling and zero-point motion are left out. Allowing for those, in our tests it usually beat HSE06 in main-group semiconductors above 1.5 eV (tetrahedral ones mostly within 0.3), copper and silver halides, and wide-gap ionic crystals, though there it stays too narrow. Narrower gaps were too wide, and transition-metal oxides' by up to 3 eV. The DFT code gives the levels and the moments, and our own scripts find the band edges among them.", "caveats": ["The authors of HISS fitted its three parameters partly to the band gaps of a small set of solids, and this crystal may have been among them."]}, "notes": ["The DFT code calculated the crystal as relaxed in r²SCAN, with no atom moved, in HISS, which has exact exchange only at middle range, on PBE: at most 36%, where two electrons are 0.8 Å apart, and none where they meet or are far apart."], "structure": {"cell": {"a": 6.222, "c": 12.287}, "sites": [["Ca", "2c", "1/3", "2/3", 0.25], ["Ta", "2d", "1/3", "2/3", 0.75], ["Ta", "6g", 0.6414, 0, 0], ["O", "4f", "1/3", "2/3", 0.034], ["O", "6g", 0.2457, 0, 0], ["O", "12i", 0.0545, 0.4343, 0.6557]], "relaxed_in": "r²SCAN", "starting_structure": "a measured one from the Crystallography Open Database"}, "values": {"band_gap_by_HISS_in_eV": 5.94, "excess_of_the_least_direct_gap_over_the_band_gap_by_HISS_in_eV": 0.07}, "notes_on_the_results": {"notes": ["Band gap (HISS): 5.94 eV, indirect, from A to a point near k = (0.32, 0.32, 0.2). The least direct gap is 6.01 eV, at a point near k = (0, 0, 0.25). r²SCAN's own gap is 4.09 eV, and its least direct gap is 4.15 eV. Here k is in the reciprocal axes of the conventional cell."]}, "run_times": {"this_calculation": ["HISS single point with band energies (32 atoms, 18 k-points, bands at 4 k-points): 2.4 min on 16 vCPUs (AMD EPYC)."]}}